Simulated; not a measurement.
{"formula": "CaMgGe2S6", "space_group": "C2/c", "property": "effective masses", "method": {"name": "r²SCAN without spin–orbit coupling or phonons, as the bare bands' conductivity masses, averaged over each edge's carriers at 300 K", "program": "The DFT code and BoltzTraP2 26.3.1", "known_error": "In our tests against HSE06 with spin–orbit coupling, r²SCAN's mean masses were 8% off for the electrons of 12 semiconductors and 13% off for the holes of nine, which were mostly too light."}, "notes": ["A carrier's mass is the harmonic mean over directions.", "The distance to the next band is the least at one k-point, among the states within 0.1 eV of the edge.", "Coordinates of k are in the reciprocal axes of the conventional cell.", "The remaining notes are on the crystal's structure and ground state.", "The gap in r²SCAN is typically 20 to 30% too narrow, by our tests."], "structure": {"cell": {"a": 12.172, "b": 11.917, "c": 6.384, "beta": 101.38}, "sites": [["Ca", "4e", 0, 0.102, 0.25], ["Mg", "4e", 0, 0.7175, 0.25], ["Ge", "8f", 0.1989, 0.4144, 0.2758], ["S", "8f", 0.1169, 0.0965, 0.6705], ["S", "8f", 0.1261, 0.2673, 0.1052], ["S", "8f", 0.1401, 0.426, 0.5953]], "relaxed_in": "r²SCAN", "starting_structure": "a calculated one from the Alexandria database"}, "values": {"electron_mass_mₑ": 0.56, "electron_masses_by_direction_mₑ": {"along [10−1]": 0.37, "at 24° from the normal to the ab plane": 0.67, "along b": 0.85}, "electron_density_of_states_mass_mₑ": 0.53, "effective_density_of_conduction_states_at_300_K_per_cm3": 9.7e+18, "conduction_bottom_at": "Γ", "distance_to_the_next_conduction_band_eV": 0.56, "hole_mass_mₑ": 1.3, "hole_masses_by_direction_mₑ": {"at 4° from [10−1]": 0.61, "at 29° from the normal to the ab plane": 2.9, "along b": 4.0}, "hole_density_of_states_mass_mₑ": 1.8, "effective_density_of_valence_states_at_300_K_per_cm3": 6.2e+19, "valence_top_at": "zone-boundary point k = (1, 0, 0)", "distance_to_the_next_valence_band_eV": 0.33}, "ground_state": {"method": "r²SCAN", "program": "dft", "energy_above_hull_meV_per_atom": 94, "magnetic_order": "none"}, "run_times": {"this_property": ["r²SCAN single point with band energies, 5 runs (20 atoms, 24 k-points): from 13 s (bands at 44 k-points) to 30 s (bands at 320 k-points) on 16 vCPUs (AMD EPYC), summing to 1.9 min.", "BoltzTraP2, band interpolation and Boltzmann transport (20 atoms, 4 bands, 552 irreducible k-points): 3 s on 4 vCPUs (AMD EPYC).", "Together these used 31 vCPU-minutes."]}}